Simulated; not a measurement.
{"formula": "K2NaNbSe4", "space_group": "I-42m", "property": "band gap", "method": {"name": "HSE06, without phonons or spin–orbit coupling, but for the values that name the coupling", "program": "dft", "known_error": "In our tests on 150 semiconductors to which it gave 1 to 4 eV, HSE06 missed the measured gap by 0.3 eV on average, and was up to about 1 eV too narrow in ionic ones."}, "notes": ["In our tests on 16 gaps under 4 eV, HSE06 with the coupling was 0.2 eV narrower than measured on average, and it can be 1 eV narrower in an ionic crystal.", "Coordinates of k are in the reciprocal axes of the conventional cell."], "values": {"band_gap_eV": 2.29, "gap_type": "direct", "valence_top_at": "zone-boundary point k = (1, 0, 0)", "conduction_bottom_at": "zone-boundary point k = (1, 0, 0)", "least_direct_gap_eV": 2.29, "band_gap_with_spin_orbit_eV": 2.23}, "structure": {"cell": {"a": 7.996, "c": 7.262}, "sites": [["K", "4c", 0, 0.5, 0], ["Na", "2a", 0, 0, 0], ["Nb", "2b", 0, 0, 0.5], ["Se", "8i", 0.1721, 0.1721, 0.3029]], "relaxed_in": "r²SCAN+rVV10", "starting_structure": "a calculated one from the Alexandria database"}, "ground_state": {"method": "r²SCAN+rVV10", "program": "dft", "energy_above_hull_meV_per_atom": 17, "band_gap_eV": 1.78, "magnetic_order": "none"}, "notes_on_the_results": {"notes": ["The gap with spin–orbit coupling is HSE06's, less the 0.06 eV that the coupling takes from the gap in r²SCAN on this structure."]}, "run_times": {"this_property": ["HSE06 single point with band energies (8 atoms, 45 k-points, bands at 3 k-points): 30 s on 16 vCPUs (Intel Xeon).", "r²SCAN single point, 2 runs (8 atoms): 5 s (45 k-points) and 14 s (192 k-points) on 4 vCPUs.", "r²SCAN single point with band energies, 2 runs (8 atoms, 45 k-points): 7 s (bands at 3 k-points) and 8 s (bands at 34 k-points) on 4 vCPUs.", "r²SCAN+SOC single point with band energies (8 atoms, 45 k-points, with a search for the band edges over many further k-points): 32 s on 16 vCPUs (Intel Xeon).", "Together these used 19 vCPU-minutes.", "Of these, the runs added for a study of the band edges with spin–orbit coupling (methods run: r²SCAN, r²SCAN+SOC) used 11 vCPU-minutes.", "A calculation may also rest on runs that weren't added for it."]}}